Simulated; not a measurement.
{"formula": "Ba2PaZrO6", "space_group": "P4/mmm", "property": "band gap", "method": {"name": "HSE06, without phonons or spin–orbit coupling", "program": "dft", "known_error": "In our tests HSE06 left no gap in two magnets that are measured to have one of about 1 eV or more."}, "notes": ["The calculation keeps the crystal's symmetry, so it could miss a gap that needs orbitals or charges to order, or atoms to pair.", "The remaining notes are on the crystal's structure and ground state.", "Few compounds of Pa have been made, so a missing competing phase is likelier than usual.", "A partly filled 5f shell has several states in r²SCAN, and a calculation can end in one that is up to 0.1 eV per atom above the lowest, with another gap and another ranking of the magnetic orders.", "r²SCAN can give a metal moments that are too large, or that the real one lacks, and can choose the wrong order."], "caution": "The crystal's structure or ground state is in some doubt; see the notes after the results.", "values": {"band_gap_eV": 0.0, "sizes_of_the_largest_moments_within_atomic_spheres_μB": {"Pa": 0.66}}, "structure": {"cell": {"a": 4.349, "c": 8.703}, "sites": [["Ba", "2g", 0, 0, 0.2724], ["Pa", "1c", 0.5, 0.5, 0], ["Zr", "1d", 0.5, 0.5, 0.5], ["O", "2e", 0, 0.5, 0.5], ["O", "2f", 0, 0.5, 0], ["O", "2h", 0.5, 0.5, 0.2614]], "relaxed_in": "r²SCAN", "starting_structure": "a calculated one from the Alexandria database"}, "ground_state": {"method": "r²SCAN", "program": "dft", "energy_above_hull_meV_per_atom": 49, "band_gap_eV": 0.0, "band_gap_with_spin_orbit_eV": 0.0, "magnetic_order": "ferromagnetic", "kind_of_order_is_decided_in_this_method": false}, "notes_on_the_results": {"notes": ["It isn't counted as a half-metal in HSE06: the majority spin has a gap of 0.05 eV, but the Fermi level lies at or beyond its upper edge.", "The remaining notes are on the crystal's structure and ground state.", "The ground state's moments on protactinium are the spins alone, without the orbital moments that spin–orbit coupling brings. The real moments on protactinium, and their order, may be quite different, or they may vanish.", "The magnetic order is undecided, since the lowest states are too close to rank with confidence.", "r²SCAN puts the filled 5f levels of protactinium too high and the empty ones too low, which can close a gap, and then makes its magnetic order unreliable. Such salts are usually insulators, so the real crystal may well have a gap."]}, "run_times": {"this_property": ["HSE06 single point with band energies, 2 runs (10 atoms, 108 k-points, bands at 6 k-points, spin-polarised): 3.5 to 4.7 min each on 16 vCPUs (Intel Xeon).", "PBEsol+U single point, 3 runs (10 atoms, 16 k-points, spin-polarised): 9 to 13 s each on 4 vCPUs (Intel Xeon), summing to 31 s.", "PBEsol+U search for the lowest filling of the orbitals (10 atoms, 16 k-points, spin-polarised, light settings): 25 s on 4 vCPUs (Intel Xeon).", "Together these used 2.2 vCPU-hours."]}}